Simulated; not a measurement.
{"formula": "AgGeF6", "space_group": "P-1", "property": "dielectric response", "method": {"name": "r²SCAN finite displacements for the vibrations and the Born charges, by forces and Berry phases, and HSE06 perturbation theory for the electronic permittivity, at 0 K, in its magnetic order", "program": "dft", "known_error": "In our tests of this method on magnetic insulators in which HSE06 gave a value, most of them with a U, the electronic permittivity was typically 5% from the measured one (12 crystals, whose mean errors reached 10%), and the static one typically 7% (15, many measured at room temperature, whose mean errors reached 21%), but no tested crystal had a moment on a 4d or 5d metal."}, "notes": ["Perturbation theory here doesn't take r²SCAN with spin, so the electronic permittivity is HSE06's, on the same structure.", "The indices and the reflectance, at normal incidence, hold well below the gap and above the vibrations, and the polarisability is by Clausius and Mossotti's relation. A single permittivity is a mean over directions, and the single index and the reflectance follow from the mean electronic permittivity. The principal indices are listed lowest first, and the birefringence is their spread.", "Tensors have x along a and y in the plane of a and b, and a Born tensor is that of the atom at its site's listed position, with a row for each direction of the field. An element's sites are numbered in the structure's order.", "The listed frequencies are harmonic, at Γ and transverse, with each degenerate set given once. Stability away from Γ wasn't calculated.", "The remaining notes are on the crystal's structure and ground state.", "r²SCAN can choose the wrong magnetic order, or give one to a crystal that really has none."], "caution": "Some of these results are doubtful; see the notes after them.", "structure": {"cell": {"a": 4.942, "b": 5.149, "c": 5.339, "alpha": 65.15, "beta": 89.24, "gamma": 60.14}, "sites": [["Ag", "1a", 0, 0, 0], ["Ge", "1f", 0.5, 0, 0.5], ["F", "2i", 0.1286, 0.1491, 0.2681], ["F", "2i", 0.2654, 0.1597, 0.7273], ["F", "2i", 0.4513, 0.398, 0.2927]], "relaxed_in": "r²SCAN", "starting_structure": "a calculated one, made by putting other elements into a structure from the Materials Project or the Crystallography Open Database and relaxing it with the learned potential PET-OMat"}, "values": {"static_permittivity": 5.95, "electronic_permittivity": 2.48, "ionic_permittivity": 3.48, "refractive_index": 1.57, "principal_refractive_indices": [1.463, 1.619, 1.635], "birefringence": 0.173, "reflectance_below_the_gap": 0.05, "electronic_polarisability_Å3_per_formula_unit": 8.16, "static_permittivity_tensor": [[6.36, -0.61, 0.2], [-0.61, 4.88, 0.93], [0.2, 0.93, 6.62]], "electronic_permittivity_tensor": [[2.59, 0.11, -0.08], [0.11, 2.28, 0.2], [-0.08, 0.2, 2.57]], "born_charges_e": [{"site": "Ag", "mean": 2.34, "tensor": [[2.5, 0.38, -0.1], [0.05, 2.04, 0.31], [-0.18, 0.32, 2.47]]}, {"site": "Ge", "mean": 4.12, "tensor": [[4.38, -1.15, -0.01], [0.67, 3.47, 0.56], [0.42, 0.57, 4.5]]}, {"site": "F1", "mean": -1.1, "tensor": [[-1.35, -0.14, -0.67], [-0.39, -0.73, -0.37], [-0.74, -0.25, -1.23]]}, {"site": "F2", "mean": -1.1, "tensor": [[-1.22, 0.49, 0.59], [0.21, -0.87, -0.37], [0.53, -0.46, -1.2]]}, {"site": "F3", "mean": -1.03, "tensor": [[-0.87, 0.03, 0.14], [-0.18, -1.16, 0.3], [0.09, 0.27, -1.06]]}], "infrared_active_frequencies_cm-1": [120, 151, 168, 195, 223, 276, 305, 361, 383, 535, 544, 662], "permittivity_that_each_adds": [0.55, 0.54, 0.4, 0.05, 0.19, 0.49, 0.25, 0.14, 0.15, 0.34, 0.26, 0.12], "other_optical_frequencies_cm-1": [101, 129, 201, 304, 326, 339, 395, 497, 640], "highest_polar_longitudinal_frequency_cm-1": 716}, "ground_state": {"method": "r²SCAN", "program": "dft", "energy_above_hull_meV_per_atom": 0, "magnetic_order": "antiferromagnetic"}, "notes_on_the_results": {"notes": ["Of the 3.48 that the ions add to the mean permittivity, 0.55 comes from the vibration at 120 cm⁻¹ (kinetic energy 60% Ag, 28% F and 12% Ge), 0.54 from that at 151 cm⁻¹ (60% F and 36% Ag) and 0.49 from that at 276 cm⁻¹ (73% F and 24% Ge). The polar vibrations' mean frequency, weighted by what each adds and taken over inverse squares, is 191 cm⁻¹.", "The lowest optical vibration's kinetic energy is 100% F, and the highest one's 71% F and 29% Ge.", "Where the gap without exact exchange is narrow or closed, as it is here, HSE06's electronic permittivity can be far off.", "The structure's symmetry forbids piezoelectricity.", "For comparison, the crystal was relaxed again and calculated wholly in PBEsol, with a U of 5 eV on Ag. Its volume there is 2.7% larger. Its gap on the k-mesh is then 1.76 eV. That gives a mean electronic permittivity of 2.91 and a static one of 6.55, with the lowest vibration at 92 cm⁻¹. That relaxation, and any run in PBEsol with phonons or Berry phases, count in this record's times, but not in its values.", "The remaining notes are on the crystal's structure and ground state.", "Without a U, the gap in r²SCAN of a compound with moments on an open d shell can be several times too narrow."]}, "run_times": {"this_property": ["r²SCAN finite-difference Γ-point phonons with their ground state (16 atoms, 120 k-points, spin-polarised): 4.5 min on 16 vCPUs (AMD EPYC).", "r²SCAN single point with Berry-phase polarisation, 25 runs (16 atoms, 280 k-points, spin-polarised): 17 to 67 s each on 16 vCPUs (AMD EPYC), summing to 16 min.", "HSE06 single point (16 atoms, 48 k-points, spin-polarised): 41 s on 16 vCPUs (AMD EPYC).", "HSE06 DFPT permittivity and Born charges with their ground state (16 atoms, 48 k-points, further k-points of its own for the field's response, spin-polarised): 5.4 min on 32 vCPUs (AMD EPYC).", "PBEsol+U single point, 4 runs (16 atoms, spin-polarised): from 9 s (32 k-points, light settings) to 15 s (60 k-points) on 4 vCPUs (AMD EPYC), summing to 50 s.", "PBEsol+U search for the lowest filling of the orbitals, 2 runs (16 atoms, spin-polarised, light settings): 5 s (12 k-points) and 7 s (18 k-points) on 4 vCPUs (AMD EPYC).", "PBEsol+U relaxation, 2 runs (16 atoms, spin-polarised): 18 s (196 k-points, 2 steps) and 20 s (60 k-points, 10 steps) on 16 vCPUs (AMD EPYC).", "PBEsol+U single point with band energies, 3 runs (16 atoms, 196 k-points, spin-polarised): from 12 s (bands at 15 k-points) to 25 s (bands at 89 k-points) on 16 vCPUs (AMD EPYC), summing to 61 s.", "PBEsol+U DFPT Γ-point phonons, permittivity and Born charges with their ground state (16 atoms, 80 k-points, further k-points of its own for the field's response, spin-polarised): 85 s on 16 vCPUs (AMD EPYC).", "Together these used 9.4 vCPU-hours."]}}